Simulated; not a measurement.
{"subject": "A step of wet etching: the In–P bond of In(OH)₂(H₂O)–PH₂, attacked in water by H₂O₂, as an oxidant, with 3 further water molecules", "context": "The cluster is a free molecule that stands for one site of InP, with no lattice to hold it. A metal starts with at most four neighbours here, fewer than it has in many solids, and so may react far more easily than its film. Its levels include its uptake of water, which is taken to be fast, so they aren't like for like with a nonmetal's. It can take up only the case's own few waters, which it shares with any second metal, so it may still have too few. The etchant is met in peroxide baths. Clusters and etchants are crossed systematically, so this needn't be a workable etch, and one step's rate isn't a film's etch rate.", "cluster_smiles": "[OH][In:1]([OH])(<-[OH2])[PH2:2]", "etchant_smiles": "[OH:3][OH:4]", "numbered_atoms": "1 is the centre, 2 leaves it, and 3 or an atom like it attacks, and parts from 4. Protons on N, O, S and halogens are free to move, so the names are of the starting forms.", "total_charge": 0, "method": {"search": "A learned potential (OrbMol-v2), with a correction for the solvent that we fitted to DFT, searched at random for the complexes, intermediates and saddles, with protons passing directly or by way of the other molecules. It kept only paths on which the named etchant breaks the named bond, though a water may bind the centre too, and which leave the cluster's other bonds whole. So an attack by another of the molecules, on another bond or on a capping group may be faster. Most of that search ran on a quicker network that we taught to copy the potential, which then refined the lowest. A second search tried more of the waters on each metal, and other ways of sharing them and their protons, at the minima and saddles of the likelier paths, and a third did so again at those that then seemed to decide the barrier. DFT converged those that seemed clearly lower, and ωB97M-V chose among them. B3LYP-D4 binds each of a metal's ligands about 10 kJ/mol more weakly than ωB97M-V. That, and its liking for H₃O⁺, were then allowed for in choosing those forms, the paths and the side wells. A further search sought only a 1,2-shift, in which the oxidant's O binds one end of the bond, and the other end moves on to it as the oxidant splits. All structures are closed shells, so no path by way of radicals, or of the solid's own electrons and holes, was searched.", "structures_and_vibrations": "B3LYP-D4 in PySCF, in a C-PCM continuum of water with SMD's radii (but at least 2 Å for metals), then converged the lowest candidates, followed each saddle downhill to both its ends by relaxations in short steps, and gave the vibrations, by differences of its forces. Its basis is def2-SVP on H to F, and def2-TZVP on heavier atoms without the main groups' f functions, with diffuse functions on N, chalcogens and halogens. Every structure, vibration and energy here is from DFT or beyond. ", "energies": "Final energies are single points by PySCF, in the def2-TZVPD basis with density fitting, in SMD's continuum of water at 25 °C, with SMD18's radii for Br and I and at least 2 Å for each metal. Elements past Kr have def2's scalar-relativistic core potentials, and there is no other relativity, no spin–orbit coupling and no counterpoise correction. The second continuum is C-PCM, with 1.2 times the van der Waals radii (1.32 Å for H, and at least 2.4 Å for metals) and no surface tensions. The values in a vacuum are on the same structures. There most ions with two or more negative charges don't bind their last electrons, which only the basis holds in. CCSD(T) is a composite estimate of its basis limit in a vacuum, with ωB97M-V's solvation energy added: Hartree–Fock in quadruple zeta, MP2's correlation extrapolated from triple and quadruple zeta (both by PySCF), and Psi4's DLPNO-CCSD(T) less its local MP2 in triple zeta, with its normal cut-offs, but for a tight one on pairs and looser ones on triples. The bases are jun-cc-pV(n+d)Z for H, B to F and Al to Cl, cc-pwCVnZ for the d block, and aug-cc-pwCVnZ less its highest diffuse shell for the heavier p block, with core potentials from Cu on. The d block's outer cores and the heavier p block's d shells are correlated, and other cores are frozen. On 14 small reactions of ours, the local approximation was 0.014 eV (0.6% of their mean size) from canonical CCSD(T) on average, and at most 0.04 eV (3%), and bound every complex a little too weakly.", "charges_and_bond_orders": "Charges, Wiberg's bond orders (both in intrinsic atomic orbitals) and frontier levels are ωB97M-V's in SMD. Atoms are numbered by their lines in that point's own structure, and angles are in degrees.", "free_energies": "A free energy adds to each method's energy the zero-point and thermal terms of a rigid rotor and harmonic oscillator, with Grimme's free-rotor entropy for soft modes, at 1 mol/L. Each state is the lowest arrangement that was found for it, with no symmetry number or entropy of conformers, so values are for one bond. Changes of conformer and of hydrogen bonds, the moves of protons away from an intermediate's centre or within the reactants' and products' complexes, and a metal's uptake of water are all taken to be fast.", "barriers_and_rates": "The barrier is the largest rise in free energy along the path, from the separate reactants, their complex, or any intermediate that is reached before that rise's top. B3LYP-D4, with estimated thermal terms, judges which minima off the path are so reached. But where such a minimum seemed deep enough to raise the barrier, and its way in lay within about 30 kJ/mol of that top, ωB97M-V at 25 °C settles it for all methods. Every method's barrier is along the path that is lowest by ωB97M-V, which needn't be its own lowest. Rates are Eyring's, with no tunnelling or recrossing. The continuum is that of pure water at 25 °C at every temperature, which is a rough stand-in for a hot or concentrated bath, and its own entropy is counted in the energy. Bringing molecules together costs a gas's entropy here, so a barrier from the separate reactants probably grows too fast with temperature, by roughly 15 kJ/mol in 100 K, and these rates give no reliable activation energy."}, "known_errors": "These calculations missed their check against measurements, in every method. On 31 measured rates of molecules in water, ωB97M-V's barriers are 13 kJ/mol (17%) off on average, which is over a hundredfold in rate. It orders 49 of 53 clearly different pairs of molecules' rates rightly, but its differences are about as far off as the measured ones are large. Against 19 etch rates of Si, Ge and their compounds, each taken as one site's barrier, it's 27 kJ/mol (30%) off, and orders only 16 of 21 clear pairs rightly, so it doesn't predict selectivities. Its 22 activation energies are 30 kJ/mol (51%) too low on average. No molecule tested an oxidation, fluoride's attack on Si, or any bond of Si or Ge but Si–O, and nothing tested HfO₂, ZrO₂, a low-k film or any III–V compound but AlN. For metals, ωB97M-V's barriers are 15 kJ/mol (29%) too low on average for eight exchanges on dissolved Al and Ga. Against nine etch rates of metals' oxides they are 44 (54%) too low, and order only 8 of 14 clear pairs rightly. In our oxidations by peroxides, ωB97M-V is on average 14 kJ/mol (about 12% of the barrier) above CCSD(T) at 100 highest saddles whose O–O is over 1.7 Å, by up to 49, but on average level with it at 292 shorter ones. So a barrier with a long O–O is probably too high, and its choice between two mechanisms with unlike O–O lengths is unreliable. The products' complex is the lowest oxidised form that was found, which may lie further steps beyond the last saddle. In our own tests, three new searches in place of the one, with an earlier and less thorough way of following them up, moved 102 barriers by 4 kJ/mol (6%) on average, 13 of them by over 10, and by at most 26. Converging and vibrating the structures again in a triple-zeta basis on every atom moved 21 smaller cases' barriers by 1.2 kJ/mol (1.4%) on average, and by at most 4. The forces leave out the grid's response. Adding it, on a finer grid, moved 34 structures' free energies by 0.3 kJ/mol on average (0.4% of a typical barrier), and by at most 3.", "separate_reactants": {"about": "The zero of every level is the cluster alone at 1 mol/L, and the etchant together with its waters at 1 mol/L, each in the continuum. Its metal has taken up no more water there, so the other levels include any that it then binds.", "cluster": {"centre": "In2", "centre's_charge": 1.38, "centre's_neighbours": [{"atoms": "In2–P5", "group": "PH₂, which leaves", "length_ang": 2.504, "bond_order": 0.9, "charge": -0.27}, {"atoms": "In2–O1", "group": "OH", "length_ang": 2.073, "bond_order": 0.56, "charge": -1.01, "hydrogen_bonds_accepted": 0, "angle_from_the_leaving_atom": 126}, {"atoms": "In2–O3", "group": "OH", "length_ang": 2.071, "bond_order": 0.56, "charge": -1.01, "hydrogen_bonds_accepted": 0, "angle_from_the_leaving_atom": 129}, {"atoms": "In2–O4", "group": "OH₂", "length_ang": 2.327, "bond_order": 0.24, "charge": -0.73, "hydrogen_bonds_accepted": 0, "angle_from_the_leaving_atom": 102}], "highest_filled_eV": -9.118, "lowest_empty_eV": 0.24}, "etchant_with_its_waters": {"molecules": "H₂O₂ + 3 H₂O", "highest_filled_eV": -10.452}}, "mechanism": "oxidation in several steps", "lowest_path_found": [{"point": "the reactants' complex", "molecules": "InH₈PO₄ + H₂O₂ + 2 H₂O", "free_energy_at_25_C_kJ_per_mol": {"ωB97M-V": -15.0, "PBE0-D3(BJ)": -18.3, "r²SCAN-D4": -30.5, "LC-ωPBE-D3(BJ)": -13.6, "CCSD(T)": -5.4, "ωB97M-V in C-PCM": -30.2}, "energy_without_thermal_terms_by_ωB97M-V_kJ_per_mol": -84.7, "centre": "In2", "centre's_charge": 1.34, "centre's_neighbours": [{"atoms": "In2–P5", "group": "PH₂, which leaves", "length_ang": 2.509, "bond_order": 0.91, "charge": -0.27}, {"atoms": "In2–O1", "group": "OH", "length_ang": 2.113, "bond_order": 0.47, "charge": -0.94, "hydrogen_bonds_accepted": 1, "angle_from_the_leaving_atom": 130}, {"atoms": "In2–O3", "group": "OH", "length_ang": 2.112, "bond_order": 0.47, "charge": -0.93, "hydrogen_bonds_accepted": 1, "angle_from_the_leaving_atom": 128}, {"atoms": "In2–O4", "group": "OH₂", "length_ang": 2.375, "bond_order": 0.23, "charge": -0.75, "hydrogen_bonds_accepted": 0, "angle_from_the_leaving_atom": 95}, {"atoms": "In2–O10", "group": "OH₂", "length_ang": 2.368, "bond_order": 0.24, "charge": -0.75, "hydrogen_bonds_accepted": 0, "angle_from_the_leaving_atom": 97}]}, {"point": "saddle 1", "what": "Between the two ends of its descents, P5–O6 forms, O6–O7 breaks, H17 moves from O6 to O9 and H22 moves from O9 to O7.", "unstable_mode_per_cm": "532i", "that_mode_mostly_changes": ["O6–O7", "P5–O6"], "free_energy_at_25_C_kJ_per_mol": {"ωB97M-V": 109.3, "PBE0-D3(BJ)": 87.4, "r²SCAN-D4": 48.0, "LC-ωPBE-D3(BJ)": 127.7, "CCSD(T)": 91.9, "ωB97M-V in C-PCM": 100.5}, "energy_without_thermal_terms_by_ωB97M-V_kJ_per_mol": 57.6, "centre": "In2", "centre's_charge": 1.37, "centre's_neighbours": [{"atoms": "In2–P5", "group": "PH₂(O), which leaves", "length_ang": 2.527, "bond_order": 0.79, "charge": -0.09}, {"atoms": "In2–O1", "group": "OH", "length_ang": 2.071, "bond_order": 0.57, "charge": -1.01, "hydrogen_bonds_accepted": 0, "angle_from_the_leaving_atom": 132}, {"atoms": "In2–O3", "group": "OH", "length_ang": 2.097, "bond_order": 0.49, "charge": -0.95, "hydrogen_bonds_accepted": 1, "angle_from_the_leaving_atom": 116}, {"atoms": "In2–O4", "group": "OH₂", "length_ang": 2.36, "bond_order": 0.24, "charge": -0.75, "hydrogen_bonds_accepted": 0, "angle_from_the_leaving_atom": 91}, {"atoms": "In2–O10", "group": "OH₂", "length_ang": 2.402, "bond_order": 0.21, "charge": -0.73, "hydrogen_bonds_accepted": 0, "angle_from_the_leaving_atom": 99}], "other_changing_bonds": [{"atoms": "P5–O6", "length_ang": 2.327, "bond_order": 0.31}, {"atoms": "O6–O7", "length_ang": 1.747, "bond_order": 0.71}]}, {"point": "intermediate 1", "what": "an intermediate with the bond whole, and no new group other than water on the metal, after the oxidant has split", "molecules": "InH₈PO₅ + 3 H₂O", "free_energy_at_25_C_kJ_per_mol": {"ωB97M-V": -322.7, "PBE0-D3(BJ)": -324.6, "r²SCAN-D4": -337.2, "LC-ωPBE-D3(BJ)": -336.5, "CCSD(T)": -325.6, "ωB97M-V in C-PCM": -328.1}, "energy_without_thermal_terms_by_ωB97M-V_kJ_per_mol": -399.6, "centre": "In2", "centre's_charge": 1.37, "centre's_neighbours": [{"atoms": "In2–P5", "group": "PH₂(O), which leaves", "length_ang": 2.557, "bond_order": 0.68, "charge": 0.84}, {"atoms": "In2–O1", "group": "OH", "length_ang": 2.063, "bond_order": 0.59, "charge": -1.0, "hydrogen_bonds_accepted": 0, "angle_from_the_leaving_atom": 130}, {"atoms": "In2–O3", "group": "OH₂", "length_ang": 2.332, "bond_order": 0.25, "charge": -0.75, "hydrogen_bonds_accepted": 0, "angle_from_the_leaving_atom": 93}, {"atoms": "In2–O4", "group": "OH₂", "length_ang": 2.353, "bond_order": 0.24, "charge": -0.75, "hydrogen_bonds_accepted": 0, "angle_from_the_leaving_atom": 93}, {"atoms": "In2–O10", "group": "OH", "length_ang": 2.096, "bond_order": 0.5, "charge": -0.97, "hydrogen_bonds_accepted": 1, "angle_from_the_leaving_atom": 112}]}, {"point": "saddle 2", "what": "Between the two ends of its descents, In2–O7 forms.", "unstable_mode_per_cm": "70i", "that_mode_mostly_changes": ["In2–O7"], "free_energy_at_25_C_kJ_per_mol": {"ωB97M-V": -307.7, "PBE0-D3(BJ)": -304.6, "r²SCAN-D4": -323.4, "LC-ωPBE-D3(BJ)": -317.3, "CCSD(T)": -307.6, "ωB97M-V in C-PCM": -319.9}, "energy_without_thermal_terms_by_ωB97M-V_kJ_per_mol": -382.2, "centre": "In2", "centre's_charge": 1.35, "centre's_neighbours": [{"atoms": "In2–P5", "group": "PH₂(O), which leaves", "length_ang": 2.555, "bond_order": 0.68, "charge": 0.87}, {"atoms": "In2–O3", "group": "OH₂", "length_ang": 2.344, "bond_order": 0.24, "charge": -0.74, "hydrogen_bonds_accepted": 0, "angle_from_the_leaving_atom": 93}, {"atoms": "In2–O4", "group": "OH", "length_ang": 2.08, "bond_order": 0.55, "charge": -0.99, "hydrogen_bonds_accepted": 0, "angle_from_the_leaving_atom": 155}, {"atoms": "In2–O7", "group": "OH₂", "length_ang": 2.604, "bond_order": 0.14, "charge": -0.76, "hydrogen_bonds_accepted": 0, "angle_from_the_leaving_atom": 85}, {"atoms": "In2–O8", "group": "OH₂", "length_ang": 2.39, "bond_order": 0.23, "charge": -0.74, "hydrogen_bonds_accepted": 0, "angle_from_the_leaving_atom": 88}, {"atoms": "In2–O10", "group": "OH", "length_ang": 2.152, "bond_order": 0.43, "charge": -0.92, "hydrogen_bonds_accepted": 2, "angle_from_the_leaving_atom": 100}]}, {"point": "intermediate 2", "what": "an intermediate with the bond whole, after the oxidant has split", "molecules": "InH₈PO₅ + 3 H₂O", "free_energy_at_25_C_kJ_per_mol": {"ωB97M-V": -323.3, "PBE0-D3(BJ)": -325.2, "r²SCAN-D4": -337.8, "LC-ωPBE-D3(BJ)": -337.1, "CCSD(T)": -326.2, "ωB97M-V in C-PCM": -328.8}, "energy_without_thermal_terms_by_ωB97M-V_kJ_per_mol": -399.4, "centre": "In2", "centre's_charge": 1.37, "centre's_neighbours": [{"atoms": "In2–P5", "group": "PH₂(O), which leaves", "length_ang": 2.558, "bond_order": 0.68, "charge": 0.84}, {"atoms": "In2–O1", "group": "OH", "length_ang": 2.063, "bond_order": 0.59, "charge": -1.0, "hydrogen_bonds_accepted": 0, "angle_from_the_leaving_atom": 130}, {"atoms": "In2–O3", "group": "OH₂", "length_ang": 2.336, "bond_order": 0.25, "charge": -0.75, "hydrogen_bonds_accepted": 0, "angle_from_the_leaving_atom": 93}, {"atoms": "In2–O4", "group": "OH", "length_ang": 2.094, "bond_order": 0.5, "charge": -0.96, "hydrogen_bonds_accepted": 1, "angle_from_the_leaving_atom": 112}, {"atoms": "In2–O7", "group": "OH₂", "length_ang": 2.35, "bond_order": 0.24, "charge": -0.75, "hydrogen_bonds_accepted": 0, "angle_from_the_leaving_atom": 92}]}, {"point": "saddle 3", "what": "Between the two ends of its descents, In2–O7 forms, H19 moves from O8 to O4 and H20 moves from O6 to O8.", "unstable_mode_per_cm": "435i", "that_mode_mostly_changes": ["O8–H20", "O6–H20", "O8–H19"], "free_energy_at_25_C_kJ_per_mol": {"ωB97M-V": -284.8, "PBE0-D3(BJ)": -288.9, "r²SCAN-D4": -309.7, "LC-ωPBE-D3(BJ)": -299.8, "CCSD(T)": -280.3, "ωB97M-V in C-PCM": -294.2}, "energy_without_thermal_terms_by_ωB97M-V_kJ_per_mol": -345.4, "centre": "In2", "centre's_charge": 1.36, "centre's_neighbours": [{"atoms": "In2–P5", "group": "PH₂(O), which leaves", "length_ang": 2.556, "bond_order": 0.68, "charge": 0.86}, {"atoms": "In2–O3", "group": "OH", "length_ang": 2.066, "bond_order": 0.57, "charge": -1.0, "hydrogen_bonds_accepted": 0, "angle_from_the_leaving_atom": 161}, {"atoms": "In2–O4", "group": "OH₂", "length_ang": 2.249, "bond_order": 0.31, "charge": -0.8, "hydrogen_bonds_accepted": 0, "angle_from_the_leaving_atom": 100}, {"atoms": "In2–O6", "group": "OH₂", "length_ang": 2.276, "bond_order": 0.3, "charge": -0.81, "hydrogen_bonds_accepted": 0, "angle_from_the_leaving_atom": 95}, {"atoms": "In2–O7", "group": "OH₂", "length_ang": 2.552, "bond_order": 0.16, "charge": -0.73, "hydrogen_bonds_accepted": 1, "angle_from_the_leaving_atom": 76}, {"atoms": "In2–O9", "group": "OH₂", "length_ang": 2.357, "bond_order": 0.24, "charge": -0.75, "hydrogen_bonds_accepted": 0, "angle_from_the_leaving_atom": 90}], "other_changing_bonds": [{"atoms": "O4–H19", "length_ang": 1.087, "bond_order": 0.56}, {"atoms": "O6–H20", "length_ang": 1.115, "bond_order": 0.53}, {"atoms": "O8–H19", "length_ang": 1.394, "bond_order": 0.29}, {"atoms": "O8–H20", "length_ang": 1.345, "bond_order": 0.32}]}, {"point": "intermediate 3", "what": "an intermediate with the bond whole, after the oxidant has split", "molecules": "InH₈PO₅ + 3 H₂O", "free_energy_at_25_C_kJ_per_mol": {"ωB97M-V": -320.8, "PBE0-D3(BJ)": -323.9, "r²SCAN-D4": -336.4, "LC-ωPBE-D3(BJ)": -334.2, "CCSD(T)": -322.4, "ωB97M-V in C-PCM": -327.2}, "energy_without_thermal_terms_by_ωB97M-V_kJ_per_mol": -395.6, "centre": "In2", "centre's_charge": 1.36, "centre's_neighbours": [{"atoms": "In2–P5", "group": "PH₂(O), which leaves", "length_ang": 2.557, "bond_order": 0.69, "charge": 0.87}, {"atoms": "In2–O3", "group": "OH₂", "length_ang": 2.369, "bond_order": 0.23, "charge": -0.75, "hydrogen_bonds_accepted": 0, "angle_from_the_leaving_atom": 92}, {"atoms": "In2–O4", "group": "OH", "length_ang": 2.092, "bond_order": 0.5, "charge": -0.94, "hydrogen_bonds_accepted": 1, "angle_from_the_leaving_atom": 127}, {"atoms": "In2–O6", "group": "OH₂", "length_ang": 2.362, "bond_order": 0.23, "charge": -0.75, "hydrogen_bonds_accepted": 0, "angle_from_the_leaving_atom": 88}, {"atoms": "In2–O7", "group": "OH", "length_ang": 2.064, "bond_order": 0.59, "charge": -1.0, "hydrogen_bonds_accepted": 0, "angle_from_the_leaving_atom": 124}]}, {"point": "saddle 4", "what": "Between the two ends of its descents, H18 moves from O7 to O9 and H22 moves from O9 to O10.", "unstable_mode_per_cm": "968i", "that_mode_mostly_changes": ["O9–H22", "O10–H22", "O7–H18", "O9–H18"], "free_energy_at_25_C_kJ_per_mol": {"ωB97M-V": -293.2, "PBE0-D3(BJ)": -292.7, "r²SCAN-D4": -316.0, "LC-ωPBE-D3(BJ)": -308.0, "CCSD(T)": -289.1, "ωB97M-V in C-PCM": -307.4}, "energy_without_thermal_terms_by_ωB97M-V_kJ_per_mol": -343.9, "centre": "In2", "centre's_charge": 1.4, "centre's_neighbours": [{"atoms": "In2–P5", "group": "PH₂(O), which leaves", "length_ang": 2.667, "bond_order": 0.54, "charge": 0.76}, {"atoms": "In2–O3", "group": "OH", "length_ang": 2.103, "bond_order": 0.53, "charge": -1.02, "hydrogen_bonds_accepted": 0, "angle_from_the_leaving_atom": 101}, {"atoms": "In2–O4", "group": "OH₂", "length_ang": 2.371, "bond_order": 0.22, "charge": -0.72, "hydrogen_bonds_accepted": 0, "angle_from_the_leaving_atom": 170}, {"atoms": "In2–O6", "group": "OH", "length_ang": 2.131, "bond_order": 0.45, "charge": -0.96, "hydrogen_bonds_accepted": 1, "angle_from_the_leaving_atom": 95}, {"atoms": "In2–O7", "group": "OH", "length_ang": 2.184, "bond_order": 0.38, "charge": -0.89, "hydrogen_bonds_accepted": 1, "angle_from_the_leaving_atom": 98}, {"atoms": "In2–O8", "group": "OH₂", "length_ang": 2.383, "bond_order": 0.22, "charge": -0.75, "hydrogen_bonds_accepted": 0, "angle_from_the_leaving_atom": 88}], "other_changing_bonds": [{"atoms": "O7–H18", "length_ang": 1.326, "bond_order": 0.33}, {"atoms": "O9–H18", "length_ang": 1.12, "bond_order": 0.52}, {"atoms": "O9–H22", "length_ang": 1.227, "bond_order": 0.4}, {"atoms": "O10–H22", "length_ang": 1.188, "bond_order": 0.44}]}, {"point": "intermediate 4", "what": "an intermediate with the bond whole, after the oxidant has split", "molecules": "InH₈PO₅ + 3 H₂O", "free_energy_at_25_C_kJ_per_mol": {"ωB97M-V": -294.2, "PBE0-D3(BJ)": -296.6, "r²SCAN-D4": -309.0, "LC-ωPBE-D3(BJ)": -309.4, "CCSD(T)": -293.3, "ωB97M-V in C-PCM": -310.1}, "energy_without_thermal_terms_by_ωB97M-V_kJ_per_mol": -363.5, "centre": "In2", "centre's_charge": 1.43, "centre's_neighbours": [{"atoms": "In2–P5", "group": "PH₂(O), which leaves", "length_ang": 2.602, "bond_order": 0.58, "charge": 0.77}, {"atoms": "In2–O3", "group": "OH₂", "length_ang": 2.452, "bond_order": 0.19, "charge": -0.76, "hydrogen_bonds_accepted": 0, "angle_from_the_leaving_atom": 75}, {"atoms": "In2–O4", "group": "OH", "length_ang": 2.07, "bond_order": 0.59, "charge": -1.0, "hydrogen_bonds_accepted": 0, "angle_from_the_leaving_atom": 126}, {"atoms": "In2–O6", "group": "OH", "length_ang": 2.109, "bond_order": 0.47, "charge": -0.9, "hydrogen_bonds_accepted": 2, "angle_from_the_leaving_atom": 106}, {"atoms": "In2–O7", "group": "OH", "length_ang": 2.136, "bond_order": 0.46, "charge": -0.96, "hydrogen_bonds_accepted": 1, "angle_from_the_leaving_atom": 100}]}, {"point": "saddle 5", "what": "Between the two ends of its descents, In2–P5 breaks.", "unstable_mode_per_cm": "65i", "that_mode_mostly_changes": ["In2–P5"], "free_energy_at_25_C_kJ_per_mol": {"ωB97M-V": -292.5, "PBE0-D3(BJ)": -278.8, "r²SCAN-D4": -297.3, "LC-ωPBE-D3(BJ)": -294.8, "CCSD(T)": -289.8, "ωB97M-V in C-PCM": -309.7}, "energy_without_thermal_terms_by_ωB97M-V_kJ_per_mol": -362.5, "centre": "In2", "centre's_charge": 1.53, "centre's_neighbours": [{"atoms": "In2–P5", "group": "PH₂(O), which leaves", "length_ang": 3.391, "bond_order": 0.18, "charge": 0.59}, {"atoms": "In2–O4", "group": "OH", "length_ang": 2.093, "bond_order": 0.51, "charge": -0.95, "hydrogen_bonds_accepted": 1, "angle_from_the_leaving_atom": 176}, {"atoms": "In2–O6", "group": "OH", "length_ang": 2.082, "bond_order": 0.52, "charge": -0.94, "hydrogen_bonds_accepted": 1, "angle_from_the_leaving_atom": 80}, {"atoms": "In2–O7", "group": "OH", "length_ang": 2.091, "bond_order": 0.5, "charge": -0.93, "hydrogen_bonds_accepted": 1, "angle_from_the_leaving_atom": 69}, {"atoms": "In2–O8", "group": "OH₂", "length_ang": 2.301, "bond_order": 0.27, "charge": -0.74, "hydrogen_bonds_accepted": 0, "angle_from_the_leaving_atom": 80}, {"atoms": "In2–O9", "group": "OH₂", "length_ang": 2.318, "bond_order": 0.26, "charge": -0.74, "hydrogen_bonds_accepted": 0, "angle_from_the_leaving_atom": 90}]}, {"point": "the products' complex", "molecules": "InH₃O₂ + H₃PO₂ + 4 H₂O", "free_energy_at_25_C_kJ_per_mol": {"ωB97M-V": -343.8, "PBE0-D3(BJ)": -355.7, "r²SCAN-D4": -353.1, "LC-ωPBE-D3(BJ)": -333.0, "CCSD(T)": -346.1, "ωB97M-V in C-PCM": -354.2}, "energy_without_thermal_terms_by_ωB97M-V_kJ_per_mol": -409.5, "centre": "In2", "centre's_charge": 0.63, "centre's_neighbours": [{"atoms": "In2–P5", "group": "PH₂(O)(O), which leaves", "length_ang": 4.174, "bond_order": 0, "charge": 1.66}, {"atoms": "In2–O3", "group": "OH₂", "length_ang": 2.621, "bond_order": 0.2, "charge": -0.78, "hydrogen_bonds_accepted": 0}, {"atoms": "In2–O4", "group": "OH", "length_ang": 2.247, "bond_order": 0.44, "charge": -0.98, "hydrogen_bonds_accepted": 1}], "imaginary_modes_counted_as_real_per_cm": ["56i"]}], "barrier": {"at_25_C_kJ_per_mol": {"ωB97M-V": 124.4, "PBE0-D3(BJ)": 105.7, "r²SCAN-D4": 78.5, "LC-ωPBE-D3(BJ)": 141.3, "CCSD(T)": 97.3, "ωB97M-V in C-PCM": 130.6}, "range_over_the_methods_kJ_per_mol": 62.8, "that_range_as_percent_of_ωB97M-V's_barrier": 50, "by_ωB97M-V_it_runs": "from the reactants' complex to saddle 1", "its_parts_by_ωB97M-V_kJ_per_mol": {"energy_in_a_vacuum": 195.9, "the_continuum": -53.6, "zero_point_energy": -10.9, "thermal_enthalpy": 4.7, "minus_T_times_entropy": -11.7}, "the_same_rise_by_the_structures'_B3LYP-D4_kJ_per_mol": 94.3}, "rates": [{"celsius": 25, "barrier_by_ωB97M-V_kJ_per_mol": 124.4, "log10_of_the_rate_per_second_with_1_mol_per_L_of_etchant": {"ωB97M-V": -9.0, "PBE0-D3(BJ)": -5.7, "r²SCAN-D4": -1.0, "LC-ωPBE-D3(BJ)": -12.0, "CCSD(T)": -4.3, "ωB97M-V in C-PCM": -10.1}}, {"celsius": 80, "barrier_by_ωB97M-V_kJ_per_mol": 122.5, "log10_of_the_rate_per_second_with_1_mol_per_L_of_etchant": {"ωB97M-V": -5.3, "PBE0-D3(BJ)": -2.5, "r²SCAN-D4": 1.5, "LC-ωPBE-D3(BJ)": -7.8, "CCSD(T)": -2.2, "ωB97M-V in C-PCM": -6.2}}], "another_path": {"mechanism": "oxidation in several steps", "points": ["the reactants' complex", {"point": "saddle 6", "what": "Between the two ends of its descents, In2–O6 forms, H13 moves from O8 to O4 and H17 moves from O6 to O8.", "unstable_mode_per_cm": "412i", "that_mode_mostly_changes": ["O8–H17", "O6–H17"], "free_energy_at_25_C_kJ_per_mol": {"ωB97M-V": 28.2, "PBE0-D3(BJ)": 20.6, "r²SCAN-D4": 5.3, "LC-ωPBE-D3(BJ)": 29.2, "CCSD(T)": 41.8, "ωB97M-V in C-PCM": 16.8}, "energy_without_thermal_terms_by_ωB97M-V_kJ_per_mol": -37.6, "centre": "In2", "centre's_charge": 1.33, "centre's_neighbours": [{"atoms": "In2–P5", "group": "PH₂, which leaves", "length_ang": 2.496, "bond_order": 0.94, "charge": -0.24}, {"atoms": "In2–O1", "group": "OH₂", "length_ang": 2.323, "bond_order": 0.26, "charge": -0.75, "hydrogen_bonds_accepted": 0, "angle_from_the_leaving_atom": 102}, {"atoms": "In2–O3", "group": "OH", "length_ang": 2.087, "bond_order": 0.52, "charge": -0.96, "hydrogen_bonds_accepted": 1, "angle_from_the_leaving_atom": 135}, {"atoms": "In2–O4", "group": "OH₂", "length_ang": 2.235, "bond_order": 0.31, "charge": -0.76, "hydrogen_bonds_accepted": 0, "angle_from_the_leaving_atom": 115}, {"atoms": "In2–O6", "group": "OH(O)", "length_ang": 2.425, "bond_order": 0.24, "charge": -0.48, "hydrogen_bonds_accepted": 0, "angle_from_the_leaving_atom": 102}], "other_changing_bonds": [{"atoms": "O4–H13", "length_ang": 1.036, "bond_order": 0.64}, {"atoms": "O6–H17", "length_ang": 1.143, "bond_order": 0.49}, {"atoms": "O8–H13", "length_ang": 1.516, "bond_order": 0.2}, {"atoms": "O8–H17", "length_ang": 1.293, "bond_order": 0.36}]}, {"point": "intermediate 5", "what": "an intermediate with the bond whole, and a new group other than water on the metal", "molecules": "InH₈PO₅ + 3 H₂O", "free_energy_at_25_C_kJ_per_mol": {"ωB97M-V": -4.2, "PBE0-D3(BJ)": -7.4, "r²SCAN-D4": -20.1, "LC-ωPBE-D3(BJ)": 0.1, "CCSD(T)": 4.7, "ωB97M-V in C-PCM": -19.3}, "energy_without_thermal_terms_by_ωB97M-V_kJ_per_mol": -77.9, "centre": "In2", "centre's_charge": 1.32, "centre's_neighbours": [{"atoms": "In2–P5", "group": "PH₂, which leaves", "length_ang": 2.505, "bond_order": 0.92, "charge": -0.26}, {"atoms": "In2–O1", "group": "OH", "length_ang": 2.114, "bond_order": 0.47, "charge": -0.9, "hydrogen_bonds_accepted": 2, "angle_from_the_leaving_atom": 128}, {"atoms": "In2–O3", "group": "OH₂", "length_ang": 2.347, "bond_order": 0.26, "charge": -0.76, "hydrogen_bonds_accepted": 0, "angle_from_the_leaving_atom": 99}, {"atoms": "In2–O4", "group": "OH₂", "length_ang": 2.422, "bond_order": 0.21, "charge": -0.75, "hydrogen_bonds_accepted": 0, "angle_from_the_leaving_atom": 98}, {"atoms": "In2–O7", "group": "O(O)", "length_ang": 2.162, "bond_order": 0.43, "charge": -0.58, "hydrogen_bonds_accepted": 1, "angle_from_the_leaving_atom": 128}]}, {"point": "saddle 7", "what": "Between the two ends of its descents, P5–O7 forms, In2–P5 breaks, O6–O7 breaks and H17 moves from O3 to O6.", "unstable_mode_per_cm": "516i", "that_mode_mostly_changes": ["O6–O7", "P5–O7"], "free_energy_at_25_C_kJ_per_mol": {"ωB97M-V": 122.2, "PBE0-D3(BJ)": 102.4, "r²SCAN-D4": 43.0, "LC-ωPBE-D3(BJ)": 149.6, "CCSD(T)": 99.4, "ωB97M-V in C-PCM": 114.4}, "energy_without_thermal_terms_by_ωB97M-V_kJ_per_mol": 56.0, "centre": "In2", "centre's_charge": 1.43, "centre's_neighbours": [{"atoms": "In2–P5", "group": "PH₂, which leaves", "length_ang": 2.666, "bond_order": 0.56, "charge": -0.19}, {"atoms": "In2–O1", "group": "OH", "length_ang": 2.063, "bond_order": 0.59, "charge": -0.99, "hydrogen_bonds_accepted": 0, "angle_from_the_leaving_atom": 116}, {"atoms": "In2–O3", "group": "OH₂", "length_ang": 2.276, "bond_order": 0.27, "charge": -0.76, "hydrogen_bonds_accepted": 0, "angle_from_the_leaving_atom": 145}, {"atoms": "In2–O4", "group": "OH₂", "length_ang": 2.328, "bond_order": 0.26, "charge": -0.74, "hydrogen_bonds_accepted": 0, "angle_from_the_leaving_atom": 92}, {"atoms": "In2–O7", "group": "O(O)", "length_ang": 2.137, "bond_order": 0.38, "charge": -0.58, "hydrogen_bonds_accepted": 2, "angle_from_the_leaving_atom": 64}, {"atoms": "In2–O10", "group": "OH₂", "length_ang": 2.321, "bond_order": 0.26, "charge": -0.74, "hydrogen_bonds_accepted": 0, "angle_from_the_leaving_atom": 97}], "other_changing_bonds": [{"atoms": "O3–H17", "length_ang": 1.024, "bond_order": 0.67}, {"atoms": "P5–O7", "length_ang": 2.587, "bond_order": 0.35}, {"atoms": "O6–O7", "length_ang": 1.853, "bond_order": 0.61}]}, "the products' complex"], "barrier_at_25_C_kJ_per_mol": {"ωB97M-V": 137.2, "PBE0-D3(BJ)": 120.7, "r²SCAN-D4": 73.5, "LC-ωPBE-D3(BJ)": 163.2, "CCSD(T)": 104.8, "ωB97M-V in C-PCM": 144.6}}, "net_reaction": {"about": "That bond's reaction with the neutral reagent, between separate molecules in the continuum with no explicit water, each at 1 mol/L but for water, which is pure. The path's own products may differ from these, as by taking up water. Against eight measured equilibria, ωB97M-V's net reactions are 28 kJ/mol (109%) too favourable for the four in which HF replaces a borate's OH, and 6 (47%) off on average for the rest.", "smiles": "OO + [OH][In]([OH])(<-[OH2])[PH2] >> O + [OH][In]([OH])(<-[OH2])[O]P", "free_energy_at_25_C_kJ_per_mol": {"ωB97M-V": -296.6, "PBE0-D3(BJ)": -282.3, "r²SCAN-D4": -287.9, "LC-ωPBE-D3(BJ)": -300.1, "CCSD(T)": -305.8, "ωB97M-V in C-PCM": -290.0}, "energy_without_thermal_terms_by_ωB97M-V_kJ_per_mol": -312.1}, "other_saddles_or_held_points": {"about": "These are the structures' own B3LYP-D4 energies, with no thermal terms, above the reactants' complex. None is on the paths above.", "list": [{"between": ["intermediate 2", "an intermediate with the bond whole, after the oxidant has split"], "is_a_saddle": true, "energy_kJ_per_mol": -298.4, "changing_bonds_ang": ["In–O 3.02"]}, {"between": ["intermediate 1", "an intermediate with the bond whole, and no new group other than water on the metal, after the oxidant has split"], "is_a_saddle": true, "energy_kJ_per_mol": -277.1, "changing_bonds_ang": ["O–H 1.63", "O–H 1.16", "O–H 1.26"]}, {"between": ["an intermediate with the bond whole, after the oxidant has split", "an intermediate with the bond whole, after the oxidant has split"], "is_a_saddle": true, "energy_kJ_per_mol": -273.7, "changing_bonds_ang": ["O–H 1.51", "O–H 1.04", "O–H 1.19", "O–H 1.23"]}, {"between": ["the products' complex", "an intermediate with the bond whole, after the oxidant has split"], "is_a_saddle": true, "energy_kJ_per_mol": -248.6, "changing_bonds_ang": ["In–P 3.88"]}, {"between": ["the reactants' complex", "an intermediate with the bond whole, and no new group other than water on the metal, after the oxidant has split"], "is_a_saddle": true, "energy_kJ_per_mol": 115.4, "changing_bonds_ang": ["P–O 2.33", "O–O 1.76"]}, {"between": ["the products' complex", "an intermediate with the bond whole, and a new group other than water on the metal"], "is_a_saddle": true, "energy_kJ_per_mol": 137.5, "changing_bonds_ang": ["In–P 3.03", "P–O 2.10", "O–O 1.74"]}, {"between": ["the reactants' complex", "the products' complex"], "is_a_saddle": true, "energy_kJ_per_mol": 156.6, "changing_bonds_ang": ["In–P 2.62", "In–O 2.18", "P–O 2.78", "O–O 1.71", "O–H 1.04", "O–H 1.50"]}]}, "starts_in_the_search": 13293, "doubts": ["Some of these results are doubtful; see the notes after them."], "series": ["In(OH)₂(H₂O) bound to an element of group V, in which what changes is the group that leaves", "M(OH)₂(H₂O)–PH₂, in which what changes is the element M", "In(OH)₂(H₂O)–PH₂ with each etchant"], "structures_ang": {"the separate cluster": ["O -0.096 2.036 -0.997", "In -0.152 0.070 -0.342", "O -2.199 -0.235 -0.430", "O -0.206 0.541 1.936", "P 1.709 -1.598 -0.503", "H 0.818 2.290 -1.194", "H -2.398 -1.174 -0.298", "H -0.864 1.218 2.169", "H 0.638 0.872 2.288", "H 0.824 -2.685 -0.745", "H 1.926 -1.335 -1.884"], "the reactants' complex": ["O -1.015 -0.845 0.855", "In 0.698 0.378 1.053", "O 1.115 0.892 -0.952", "O 1.953 -1.598 0.653", "P 1.972 1.028 3.114", "O -1.694 -0.518 -1.593", "O -0.434 -0.647 -2.290", "O 0.712 -2.924 -1.322", "O -2.117 2.159 -1.299", "O -0.771 2.235 1.019", "H -0.795 -1.767 1.056", "H 0.920 1.829 -1.105", "H 1.562 -2.126 -0.099", "H 2.868 -1.406 0.395", "H 0.861 1.693 3.702", "H 1.708 -0.209 3.765", "H -1.449 -0.726 -0.612", "H 0.182 0.028 -1.808", "H 1.280 -3.322 -2.000", "H 0.275 -2.152 -1.765", "H -2.038 1.187 -1.480", "H -3.069 2.333 -1.247", "H -1.335 2.245 0.194", "H -1.389 2.233 1.767"], "saddle 1": ["O 0.019 2.723 -2.450", "In -0.121 0.938 -1.409", "O -2.108 0.317 -1.149", "O -0.328 2.122 0.622", "P 1.649 -0.552 -0.393", "O 2.089 -1.197 1.800", "O 2.384 -1.663 3.457", "O -2.140 -1.259 0.969", "O -0.304 0.083 2.384", "O -0.225 -0.020 -3.609", "H 0.256 3.432 -1.834", "H -2.437 -0.101 -1.959", "H -0.349 1.460 1.365", "H -1.155 2.625 0.689", "H 2.846 -0.031 -0.939", "H 1.562 -1.701 -1.215", "H 1.240 -0.737 2.037", "H 2.287 -2.619 3.320", "H -1.812 -2.130 0.702", "H -2.150 -0.708 0.125", "H -1.009 -0.469 1.940", "H -0.572 0.173 3.311", "H -0.120 -0.986 -3.591", "H 0.498 0.300 -4.175"], "intermediate 1": ["O 1.633 1.954 -2.240", "In 0.683 0.747 -0.863", "O 1.318 -1.191 -1.995", "O 0.300 2.697 0.396", "P -1.766 0.025 -0.711", "O -2.205 -0.255 0.737", "O -1.300 1.758 2.330", "O 0.294 -3.168 -0.538", "O 0.014 -1.707 1.733", "O 1.806 0.064 0.769", "H 1.874 1.425 -3.016", "H 2.283 -1.283 -2.047", "H -0.318 2.453 1.143", "H -0.157 3.385 -0.114", "H -2.608 0.983 -1.323", "H -2.003 -1.095 -1.540", "H -1.705 1.010 1.817", "H -2.042 2.325 2.587", "H 0.879 -3.922 -0.371", "H 0.992 -1.988 -1.481", "H -0.829 -1.249 1.522", "H 0.186 -2.716 0.343", "H 0.713 -1.044 1.474", "H 1.961 0.794 1.388"], "saddle 2": ["O -1.506 2.573 0.984", "In 0.482 0.002 -0.382", "O 0.069 -2.288 -0.660", "O 1.396 0.008 -2.251", "P 0.418 -0.164 2.167", "O -0.504 0.831 2.877", "O 2.949 -0.793 -0.125", "O 0.969 2.327 -0.124", "O -2.589 -1.957 -0.506", "O -1.578 0.478 -0.780", "H -1.687 0.747 -1.705", "H 0.312 -2.598 -1.548", "H 1.430 0.912 -2.598", "H 2.938 -0.680 -1.097", "H 0.107 -1.501 2.516", "H 1.744 -0.087 2.658", "H -0.924 -2.363 -0.607", "H -1.720 1.878 0.309", "H 3.027 -1.749 0.020", "H 1.061 2.782 -0.976", "H -1.217 2.033 1.760", "H 0.116 2.655 0.269", "H -2.336 -0.988 -0.586", "H -2.956 -2.058 0.386"], "intermediate 2": ["O -0.581 -0.804 -3.243", "In -0.184 -0.343 -1.272", "O -0.519 -2.551 -0.591", "O 1.800 -0.513 -0.623", "P -1.718 0.574 0.557", "O -0.949 1.406 1.600", "O 0.366 1.814 -2.026", "O 1.355 -0.191 2.019", "O -0.078 -2.500 2.033", "O 0.744 3.095 0.296", "H -0.968 -1.691 -3.292", "H -0.336 -2.618 0.393", "H 0.406 4.002 0.344", "H 2.331 0.202 -1.004", "H -2.438 -0.474 1.174", "H -2.780 1.319 -0.007", "H 0.465 -3.222 2.385", "H 0.507 2.388 -1.219", "H 0.606 0.445 2.002", "H 0.099 -3.165 -1.020", "H 0.486 -1.682 2.111", "H -0.353 2.229 -2.527", "H 1.616 -0.272 1.059", "H 0.123 2.553 0.850"], "saddle 3": ["O 3.114 -1.350 1.311", "In 0.018 -0.002 -0.399", "O 1.478 0.389 -1.807", "O -1.527 -0.889 -1.772", "P -1.137 -0.398 1.847", "O -0.987 2.002 -0.796", "O 1.619 0.986 1.325", "O -2.727 1.197 -2.316", "O 1.059 -2.109 -0.241", "O -0.399 0.339 2.974", "H 2.725 -0.452 1.417", "H 1.337 1.279 -2.161", "H -3.607 1.209 -1.911", "H -1.133 -1.265 -2.576", "H -1.279 -1.779 2.124", "H -2.498 -0.016 1.772", "H -1.360 2.388 0.012", "H 1.400 -2.402 -1.102", "H -2.131 -0.040 -2.080", "H -1.842 1.738 -1.460", "H 1.864 -1.969 0.331", "H 1.015 0.954 2.113", "H 3.135 -1.725 2.205", "H 1.863 1.915 1.191"], "intermediate 3": ["O 2.763 0.298 0.977", "In -0.502 0.741 -1.063", "O -2.328 -0.767 -0.997", "O 0.574 -0.916 -1.751", "P -0.872 1.448 1.367", "O 1.610 1.792 -0.939", "O -1.172 1.802 -2.702", "O 1.277 -1.983 0.530", "O -1.467 -2.055 1.196", "O -1.476 0.411 2.315", "H 2.521 0.666 1.841", "H -2.110 -1.343 -0.207", "H -3.169 -0.333 -0.782", "H -0.029 -1.520 -2.210", "H 0.359 1.945 1.854", "H -1.634 2.641 1.354", "H 2.116 1.704 -1.763", "H -1.682 2.572 -2.406", "H 2.262 -0.553 0.910", "H -0.509 -2.167 1.002", "H -1.497 -1.204 1.705", "H 1.796 -2.794 0.418", "H 2.121 1.280 -0.248", "H 1.048 -1.663 -0.402"], "saddle 4": ["O -1.614 2.253 -1.854", "In 0.289 -0.602 -0.366", "O 2.104 -1.509 -0.918", "O -0.531 -2.222 -1.891", "P 1.172 1.525 0.979", "O -1.737 0.051 -0.456", "O -0.137 -1.889 1.345", "O 0.499 0.665 -2.373", "O -0.166 -0.489 3.348", "O 0.899 1.520 2.535", "H -2.317 2.251 -2.521", "H 0.003 -3.033 -1.904", "H 1.355 1.118 -2.433", "H -1.432 -2.512 -1.672", "H 2.550 1.796 0.804", "H 0.647 2.738 0.474", "H -1.090 -0.304 3.576", "H -0.172 -1.165 2.455", "H -0.192 1.379 -2.340", "H -2.072 0.142 0.448", "H 2.810 -1.151 -0.359", "H 0.356 0.548 2.951", "H -1.789 1.445 -1.271", "H 0.563 -2.552 1.445"], "intermediate 4": ["O 2.362 0.063 1.532", "In -0.717 -0.778 -0.658", "O -0.990 1.173 -2.117", "O -1.831 -1.669 -2.158", "P -1.501 1.147 0.906", "O 1.364 -0.529 -0.888", "O -0.601 -2.366 0.767", "O 1.654 1.624 -2.399", "O 0.211 -1.015 2.868", "O -1.420 0.860 2.472", "H 2.374 1.030 1.592", "H -1.394 0.928 -2.964", "H -0.071 1.485 -2.331", "H -2.020 -2.584 -1.900", "H -0.800 2.345 0.660", "H -2.826 1.562 0.682", "H 1.774 -1.343 -1.218", "H -0.105 -1.628 2.128", "H 1.681 0.808 -1.818", "H 2.009 2.343 -1.854", "H 1.045 -0.629 2.501", "H -0.747 0.084 2.703", "H 2.020 -0.135 0.613", "H -1.471 -2.777 0.882"], "saddle 5": ["O 1.514 1.903 -2.488", "In 0.338 -0.311 0.220", "O 1.403 -1.062 3.629", "O 2.034 -1.208 1.057", "P -2.405 0.996 -1.285", "O 0.920 1.683 0.086", "O -1.097 -1.786 -0.147", "O 0.894 -0.638 -1.988", "O -0.631 0.050 2.295", "O -2.838 -0.561 -1.616", "H 2.457 2.092 -2.602", "H 1.744 -1.229 2.699", "H 1.153 0.248 -2.370", "H 2.147 -2.105 0.707", "H -2.390 1.551 -2.594", "H -3.664 1.567 -0.947", "H -1.522 -2.028 0.690", "H -2.217 -1.153 -1.071", "H 0.022 -0.317 2.956", "H 0.156 2.246 0.287", "H 1.213 -1.937 3.999", "H -0.715 0.996 2.498", "H 1.343 1.960 -1.500", "H 0.143 -0.956 -2.516"], "the products' complex": ["O -1.654 2.618 1.372", "In -0.381 -0.812 2.280", "O -0.013 -2.538 0.341", "O 1.855 -0.980 2.429", "P -2.466 -0.176 -1.280", "O -2.410 1.342 -1.757", "O 1.255 0.221 -1.428", "O 2.592 -1.646 0.079", "O 0.901 2.215 0.389", "O -1.279 -1.014 -1.638", "H -1.907 1.778 1.784", "H -0.489 -2.080 -0.386", "H 2.426 -1.350 1.048", "H 2.230 -0.184 2.836", "H -2.639 0.002 0.095", "H -3.657 -0.701 -1.803", "H 1.212 3.024 -0.045", "H -2.437 1.488 -2.721", "H 3.457 -2.080 0.048", "H -0.754 2.444 1.006", "H 1.022 1.498 -0.287", "H 0.385 -0.218 -1.536", "H 0.940 -2.404 0.136", "H 1.813 -0.445 -0.962"], "saddle 6": ["O 1.364 -1.694 1.320", "In 0.321 0.382 1.318", "O -1.514 -0.510 0.881", "O 1.524 0.523 -0.561", "P 1.337 1.464 3.324", "O -0.843 2.229 0.263", "O -2.260 1.965 0.438", "O -0.304 1.514 -1.987", "O -1.134 -1.006 -1.955", "O 0.647 -2.822 -0.983", "H 1.035 -2.257 2.039", "H -1.470 -0.842 -0.038", "H 0.917 0.965 -1.275", "H 2.297 1.099 -0.452", "H 1.154 0.310 4.135", "H 0.109 2.064 3.719", "H -0.653 1.996 -0.840", "H -2.231 0.974 0.611", "H -0.183 2.181 -2.677", "H -0.875 -0.053 -2.110", "H -1.788 -1.230 -2.633", "H 0.035 -2.172 -1.413", "H 1.121 -2.166 0.469", "H 1.393 -2.916 -1.594"], "intermediate 5": ["O -0.473 -0.379 1.484", "In 1.190 0.242 0.337", "O -0.097 2.128 -0.209", "O 1.991 -2.041 0.444", "P 3.273 1.383 1.135", "O 0.400 -1.864 -1.699", "O 0.732 -0.448 -1.661", "O -1.780 1.888 1.935", "O -1.205 1.145 -2.516", "O -1.931 -1.619 -0.376", "H -0.206 -0.963 2.210", "H -0.778 2.210 0.506", "H 1.457 -2.348 -0.330", "H 1.644 -2.527 1.210", "H 3.228 2.359 0.101", "H 4.128 0.507 0.412", "H -2.305 -2.442 -0.028", "H -0.534 0.438 -2.289", "H -1.381 0.972 1.889", "H -2.715 1.773 1.709", "H -2.067 0.742 -2.331", "H -0.604 1.917 -1.034", "H -0.513 -1.880 -1.294", "H -1.455 -1.194 0.395"], "saddle 7": ["O 0.039 1.330 2.921", "In -0.091 0.501 1.036", "O 1.418 -1.186 1.277", "O -1.673 -1.036 1.779", "P -1.836 1.650 -0.620", "O 0.990 -1.725 -1.195", "O -0.159 -0.292 -0.948", "O 1.629 1.346 -2.129", "O -2.080 -2.137 -0.623", "O 1.732 1.837 0.505", "H -0.744 1.075 3.431", "H 2.320 -0.882 1.466", "H -1.913 -1.597 0.989", "H -1.323 -1.645 2.449", "H -2.645 0.641 -1.190", "H -1.163 2.025 -1.806", "H 1.410 -1.501 0.303", "H 1.626 -1.280 -1.778", "H 0.883 0.755 -1.834", "H 1.213 2.030 -2.675", "H -1.365 -1.490 -0.881", "H -1.689 -3.014 -0.752", "H 1.610 2.765 0.763", "H 1.811 1.830 -0.489"]}, "notes_on_the_results": {"doubts": ["The structures' own method gives a barrier 30 kJ/mol lower, so ωB97M-V's own saddle may lie elsewhere."]}, "run_times": ["search by a learned potential (OrbMol-v2) plus a model of solvation, 3 runs (24 atoms): 304 to 626 s each on 32 vCPUs (AMD EPYC).", "convergence of saddles, with the descents to their ends, by B3LYP-D4 in C-PCM water, in PySCF, 20 runs (24 atoms): 245 to 1,099 s each on 8 vCPUs (AMD EPYC, Intel Xeon).", "relaxation of the lowest candidates by B3LYP-D4 in C-PCM water, in PySCF, 10 runs (24 atoms): 146 to 468 s each on 8 vCPUs (AMD EPYC, Intel Xeon).", "vibrations by B3LYP-D4 in C-PCM water, in PySCF, 21 runs (24 atoms): 619 to 1,005 s each on 16 vCPUs (AMD EPYC, Intel Xeon).", "def2-TZVPD single points in PySCF, in four functionals in SMD water, and in ωB97M-V also in C-PCM and a vacuum, 34 runs (3 to 24 atoms): 18 to 1,763 s each on 4 vCPUs (AMD EPYC, Intel Xeon).", "search by a learned potential (OrbMol-v2) plus a model of solvation, 6 runs (11 to 24 atoms): 74 to 2,447 s each on 16 vCPUs (AMD EPYC, Intel Xeon).", "relaxation of the lowest candidates by B3LYP-D4 in C-PCM water, in PySCF, 5 runs (3 to 13 atoms): 17 to 173 s each on 4 vCPUs (AMD EPYC).", "vibrations by B3LYP-D4 in C-PCM water, in PySCF, 5 runs (3 to 13 atoms): 7 to 269 s each on 4 vCPUs (AMD EPYC, Intel Xeon).", "search by a learned potential (OrbMol-v2) plus a model of solvation, 2 runs (3 to 4 atoms): 10 to 60 s each on 4 vCPUs (AMD EPYC)."]}